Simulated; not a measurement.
{"formula": "Cs7NbIn3As5", "space_group": "P-1", "property": "electric field gradients and quadrupole couplings", "method": {"name": "r²SCAN+rVV10", "program": "dft", "known_error": "In our tests on 74 crystals, 83 quadrupole couplings of various elements lay typically 10% from the measured ones, and within 25% four times in five, though small ones can be far off."}, "notes": ["The gradients are for atoms at rest. Vzz is the tensor's principal value of largest size. A coupling is the size of eQVzz/h, for the isotope's tabulated quadrupole moment Q (Stone, IAEA, INDC(NDS)-0833, 2021). A site's number counts its element's sites in the structure's order.", "Spin–orbit coupling is left out, which can move the gradients at and beside In. In our tests it moved some heavy elements' by next to nothing, and Bi's in Bi₂Se₃ by over half.", "The remaining notes are on the crystal's structure and ground state.", "The gap in r²SCAN+rVV10 is typically 20 to 30% too narrow, by our tests."], "caution": "Some of these results are doubtful; see the notes after them.", "values": {"sites": {"Cs1": {"Vzz_1e21_V_per_m2": -6.84, "asymmetry": 0.34, "isotope": "133Cs", "quadrupole_coupling_size_MHz": 0.568, "highest_NQR_line_MHz": 0.12}, "Cs2": {"Vzz_1e21_V_per_m2": -6.13, "asymmetry": 0.97, "isotope": "133Cs", "quadrupole_coupling_size_MHz": 0.508, "highest_NQR_line_MHz": 0.098}, "Cs3": {"Vzz_1e21_V_per_m2": 8.33, "asymmetry": 0.5, "isotope": "133Cs", "quadrupole_coupling_size_MHz": 0.691, "highest_NQR_line_MHz": 0.144}, "Cs4": {"Vzz_1e21_V_per_m2": 7.88, "asymmetry": 0.72, "isotope": "133Cs", "quadrupole_coupling_size_MHz": 0.654, "highest_NQR_line_MHz": 0.132}, "Cs5": {"Vzz_1e21_V_per_m2": -15.7, "asymmetry": 0.29, "isotope": "133Cs", "quadrupole_coupling_size_MHz": 1.3, "highest_NQR_line_MHz": 0.277}, "Cs6": {"Vzz_1e21_V_per_m2": 3.71, "asymmetry": 0.96, "isotope": "133Cs", "quadrupole_coupling_size_MHz": 0.307, "highest_NQR_line_MHz": 0.059}, "Cs7": {"Vzz_1e21_V_per_m2": 5.31, "asymmetry": 0.75, "isotope": "133Cs", "quadrupole_coupling_size_MHz": 0.44, "highest_NQR_line_MHz": 0.089}, "Nb": {"Vzz_1e21_V_per_m2": -2.16, "asymmetry": 0.15, "isotope": "93Nb", "quadrupole_coupling_size_MHz": 16.7, "highest_NQR_line_MHz": 2.79}, "In1": {"Vzz_1e21_V_per_m2": -8.87, "asymmetry": 0.4, "isotope": "115In", "quadrupole_coupling_size_MHz": 166, "highest_NQR_line_MHz": 27.2}, "In2": {"Vzz_1e21_V_per_m2": -8.68, "asymmetry": 0.09, "isotope": "115In", "quadrupole_coupling_size_MHz": 162, "highest_NQR_line_MHz": 27.0}, "In3": {"Vzz_1e21_V_per_m2": -8.19, "asymmetry": 0.3, "isotope": "115In", "quadrupole_coupling_size_MHz": 153, "highest_NQR_line_MHz": 25.3}, "As1": {"Vzz_1e21_V_per_m2": 3.84, "asymmetry": 0.71, "Vzz_axis": "at 50° to its shortest bond (to In)", "isotope": "75As", "quadrupole_coupling_size_MHz": 28.9, "highest_NQR_line_MHz": 15.6}, "As2": {"Vzz_1e21_V_per_m2": -14.3, "asymmetry": 0.31, "Vzz_axis": "towards a neighbouring Nb", "isotope": "75As", "quadrupole_coupling_size_MHz": 108, "highest_NQR_line_MHz": 54.7}, "As3": {"Vzz_1e21_V_per_m2": -11.7, "asymmetry": 0.11, "Vzz_axis": "towards a neighbouring Nb", "isotope": "75As", "quadrupole_coupling_size_MHz": 87.8, "highest_NQR_line_MHz": 44.0}, "As4": {"Vzz_1e21_V_per_m2": -12.3, "asymmetry": 0.19, "Vzz_axis": "towards a neighbouring Nb", "isotope": "75As", "quadrupole_coupling_size_MHz": 92.6, "highest_NQR_line_MHz": 46.6}, "As5": {"Vzz_1e21_V_per_m2": -12.2, "asymmetry": 0.1, "Vzz_axis": "towards a neighbouring Nb", "isotope": "75As", "quadrupole_coupling_size_MHz": 91.4, "highest_NQR_line_MHz": 45.8}}}, "structure": {"cell": {"a": 8.802, "b": 9.618, "c": 14.737, "alpha": 85.31, "beta": 86.36, "gamma": 86.73}, "sites": [["Cs", "2i", 0.1755, 0.1376, 0.3581], ["Cs", "2i", 0.1923, 0.6838, 0.8743], ["Cs", "2i", 0.2425, 0.5114, 0.4669], ["Cs", "2i", 0.2537, 0.9934, 0.0262], ["Cs", "2i", 0.2679, 0.7529, 0.2531], ["Cs", "2i", 0.3047, 0.8376, 0.5983], ["Cs", "2i", 0.3047, 0.4228, 0.1128], ["Nb", "2i", 0.3553, 0.1061, 0.7716], ["In", "2i", 0.0693, 0.31, 0.8683], ["In", "2i", 0.0913, 0.2225, 0.6232], ["In", "2i", 0.3698, 0.4524, 0.7044], ["As", "2i", 0.0451, 0.4898, 0.7023], ["As", "2i", 0.0825, 0.0474, 0.7876], ["As", "2i", 0.3861, 0.2984, 0.876], ["As", "2i", 0.4102, 0.2058, 0.6092], ["As", "2i", 0.4859, 0.0993, 0.1919]], "relaxed_in": "r²SCAN+rVV10", "starting_structure": "a measured one from the Crystallography Open Database"}, "ground_state": {"method": "r²SCAN+rVV10", "program": "dft", "energy_above_hull_meV_per_atom": 0, "magnetic_order": "none"}, "notes_on_the_results": {"notes": ["By Löwdin's projections, As2's p orbital along the axis of Vzz holds 1.32 electrons, and the two across it 1.19 each on average; As4's p orbital along the axis of Vzz holds 1.33 electrons, and the two across it 1.20 each on average; As5's p orbital along the axis of Vzz holds 1.28 electrons, and the two across it 1.25 each on average. These counts move charge from anions to cations, so they compare only between sites with like neighbours, and to about 0.03 electron. In our tests an imbalance of under 0.2 electron followed the gradient poorly.", "Where the asymmetry is near 1, Vzz's sign and axis say little."]}, "run_times": {"this_property": ["r²SCAN+rVV10 single point with electric field gradients (32 atoms, 36 k-points): 69 s on 16 vCPUs (AMD EPYC).", "r²SCAN+rVV10 single point (32 atoms, 36 k-points): 2.1 min on 16 vCPUs (AMD EPYC).", "Together these used 52 vCPU-minutes."]}}